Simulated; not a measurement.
{"formula": "Bi2CuO4", "space_group": "I4cm", "property": "effective masses", "method": {"name": "r²SCAN without spin–orbit coupling or phonons, as the bare bands' conductivity masses, averaged over each edge's carriers at 300 K", "program": "The DFT code and BoltzTraP2 26.3.1", "known_error": "We have no test on magnets or on bands as narrow as its electrons', whose masses depend strongly on the functional, and whose real carriers often hop as small polarons."}, "notes": ["A carrier's mass is the harmonic mean over directions.", "The distance to the next band is the least at one k-point, among the states within 0.1 eV of the edge.", "Spin–orbit coupling on its heavy atoms can change the masses markedly.", "The moments are held in their order, which a real crystal may have lost at 300 K. Another order, even of nearly the same energy, can halve or double a heavy mass.", "Coordinates of k are in the reciprocal axes of the conventional cell.", "The remaining notes are on the crystal's structure and ground state.", "A real form can lie above another if it is made at high pressure or temperature. DFT can also misrank two forms, as r²SCAN puts rutile above anatase, and hcp Co above bcc.", "r²SCAN binds monovalent Cu in oxides too weakly against divalent Cu and the metal, by about 0.1 eV for each Cu atom in our test against measurement. So it makes Cu₂O unstable against CuO and Cu, though the real one is stable.", "r²SCAN can choose the wrong magnetic order, or give one to a crystal that really has none."], "caution": "Some of these results are doubtful; see the notes after them.", "values": {"electron_mass_mₑ": 3.7, "electron_masses_by_direction_mₑ": {"in the ab plane": 3.1, "along c": 6.5}, "electron_density_of_states_mass_mₑ": 9.5, "effective_density_of_conduction_states_at_300_K_per_cm3": 7.3e+20, "conduction_bottom_at": "zone-boundary point k = (0.5, 0.5, 0.5)", "distance_to_the_next_conduction_band_of_its_spin_eV": 0.8, "hole_mass_mₑ": 2.3, "hole_masses_by_direction_mₑ": {"in the ab plane": 1.6, "along c": 23}, "hole_density_of_states_mass_mₑ": 8.4, "effective_density_of_valence_states_at_300_K_per_cm3": 6.1e+20, "valence_top_at": "near k = (0.58, 0, 0)", "distance_to_the_next_valence_band_of_its_spin_eV": 0.72}, "structure": {"cell": {"a": 8.858, "c": 5.532}, "sites": [["Bi", "8c", 0.1696, 0.6696, 0], ["Cu", "4a", 0, 0, 0.2046], ["O", "16d", 0.1119, 0.1861, 0.1893]], "relaxed_in": "r²SCAN", "starting_structure": "a calculated one from the Alexandria database"}, "ground_state": {"method": "r²SCAN", "program": "dft", "energy_above_hull_meV_per_atom": 88, "magnetic_order": "antiferromagnetic"}, "notes_on_the_results": {"notes": ["HSE06 puts the conduction bottom at zone-boundary point k = (1, 0, 0), so the electrons' masses may differ from these.", "The gap of these bands, 1.43 eV, is well under HSE06's, 3.27, but HSE06 can overstate the gaps of such compounds, so either may be the nearer.", "The remaining notes are on the crystal's structure and ground state.", "The crystal lies 88 meV per atom above another structure of this formula, a measured one (COD 1006031) in space group P4/ncc.", "Without a U, the gap in r²SCAN of a compound with moments on an open d shell can be several times too narrow."]}, "run_times": {"this_property": ["r²SCAN single point with band energies, 6 runs (14 atoms, 180 k-points, spin-polarised): from 14 s (bands at 1 k-point) to 70 s (bands at 270 k-points) on 16 vCPUs (AMD EPYC), summing to 4.6 min.", "BoltzTraP2, band interpolation and Boltzmann transport (14 atoms, 4 bands, 542 irreducible k-points): 5 s on 4 vCPUs (Intel Xeon).", "Together these used 73 vCPU-minutes."]}}